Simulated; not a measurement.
{"formula": "Ag2Ga3Sn", "space_group": "Cmcm", "property": "relaxed structure and formation energy", "method": {"name": "r²SCAN", "program": "dft", "known_error": "On alloys and other crystals with few anions or none in our tests, it missed measured formation enthalpies by 0.05 eV per atom and volumes by 1.5% on average. Its competing phases and elements may have used any of our builds. Put on one zero, their energies agreed within 0.13 meV per atom in nine of ten, but about one magnetic run in fifty ended in another state."}, "notes": ["A learned potential took the relaxation's first steps, and DFT finished it. No distortion of lower symmetry was looked for, except any that an order of spins or orbitals brings, so the crystal may be unstable against one.", "The values with spin–orbit coupling rest on a further run, with no atom moved. All the others leave it out.", "The hull is built from a list of measured and predicted phases of these elements, in the same method. Most of those were relaxed by a learned potential and then loosely by DFT, which in a few left the potential's cell as it was.", "In our tests the cohesive energies of 22 transition metals missed by 0.4 eV per atom on average, and a compound carries its elements' errors in proportion.", "The states at the Fermi level are averaged over about 0.1 eV.", "A label such as Ga1 counts that element's sites, in the structure's order.", "The formation energy is relative to fcc Ag, α-Ga and grey Sn.", "Our list of phases has no other structure of this formula, so none was compared.", "r²SCAN puts grey tin, the reference for Sn, about 0.1 eV per atom too far below white tin, the metal (against the real difference in Mehl et al., arXiv:2010.07168). So a metal's formation energy can be about 0.1 eV too high for each Sn atom, as our fit to measured intermetallics also finds, with a wide scatter. That changes its energy above the hull only where elemental Sn is a competing phase."], "structure": {"cell": {"a": 9.282, "b": 8.902, "c": 5.595}, "sites": [["Ag", "8e", 0.2327, 0, 0], ["Ga", "4c", 0, 0.4772, 0.25], ["Ga", "8g", 0.1453, 0.7498, 0.25], ["Sn", "4c", 0, 0.1647, 0.25]], "relaxed_in": "r²SCAN", "before_relaxation": {"source": "a calculated one from the Alexandria database", "space_group": "Cmcm", "cell": {"a": 9.586, "b": 9.002, "c": 5.566}, "sites": [["Ag", "8e", 0.2374, 0, 0], ["Ga", "4c", 0, 0.4715, 0.25], ["Ga", "8g", 0.1444, 0.7513, 0.25], ["Sn", "4c", 0, 0.1537, 0.25]]}}, "values": {"formation_energy_eV_per_atom": 0.106, "energy_above_hull_meV_per_atom": 113, "cohesive_energy_eV_per_atom": 2.81, "band_gap_eV": 0.0, "states_at_fermi_level_per_eV_per_atom": 0.34, "unenhanced_sommerfeld_coefficient_mJ_per_K2_per_mol_of_atoms": 0.81, "density_g_per_cm3": 7.81, "volume_Å3_per_atom": 19.26, "magnetic_order": "none", "formation_energy_with_spin_orbit_eV_per_atom": 0.107, "band_gap_with_spin_orbit_eV": 0.0, "states_at_fermi_level_with_spin_orbit_per_eV_per_atom": 0.34, "dimensions_of_bonding": 3, "is_polar": false, "nearest_neighbours_Å": {"Ga–Ga": 2.7, "Ag–Ga": 2.75, "Ga–Sn": 2.78}, "neighbours": {"Ag": "6 Ga (2 at 2.75 and 4 at 2.86 Å), 2 Ag at 2.80 Å and 2 Sn at 2.96 Å", "Ga1": "4 Ga (2 at 2.78 and 2 at 2.83 Å), 1 Sn at 2.78 Å and 4 Ag at 2.86 Å", "Ga2": "2 Ga at 2.70 and 2.78 Å, 4 Ag (2 at 2.75 and 2 at 2.86 Å) and 3 Sn (2 at 3.20 and 1 at 3.38 Å)", "Sn": "7 Ga (1 at 2.78, 4 at 3.20 and 2 at 3.38 Å) and 4 Ag at 2.96 Å"}, "lowest_mixture_of_other_formulas": [{"formula": "Ag3Ga", "space_group": "R3", "share_of_atoms": 0.444, "formation_energy_eV_per_atom": -0.014, "structure_is_by_analogy": true}, {"formula": "Ga", "share_of_atoms": 0.389}, {"formula": "Sn", "share_of_atoms": 0.167}], "energy_above_that_mixture_meV_per_atom": 113}, "notes_on_the_results": {"notes": ["No lower state came from starting with parallel spins."]}, "run_times": {"relaxation_and_ground_state": ["The learned potential PET-MAD, first guess at the structure, which DFT may not use (12 atoms): 9 s on 4 vCPUs (AMD EPYC).", "r²SCAN single point, 4 runs (12 atoms): from 22 s (128 k-points, light settings) to 44 s (128 k-points, spin-polarised, light settings) on 4 vCPUs (Intel Xeon), summing to 2.3 min.", "r²SCAN single point (12 atoms, 384 k-points): 26 s on 16 vCPUs (Intel Xeon).", "r²SCAN relaxation, 2 runs (12 atoms): 12 s (180 k-points, 6 steps) and 23 s (384 k-points, 5 steps) on 16 vCPUs (Intel Xeon).", "r²SCAN single point with band energies (12 atoms, 180 k-points, bands at 171 k-points): 11 s on 16 vCPUs (AMD EPYC).", "r²SCAN single point with density of states (12 atoms, 108 k-points, 864-point k-mesh for the density of states): 15 s on 16 vCPUs (Intel Xeon).", "r²SCAN+SOC single point with density of states (12 atoms, 108 k-points, 864-point k-mesh for the density of states): 57 s on 16 vCPUs (Intel Xeon).", "Together these used 48 vCPU-minutes."]}}